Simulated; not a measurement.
{"property": "adsorption energy", "adsorbate": "tBuOH", "adsorbate_name": "tert-butanol", "adsorbate_formula": "C4H10O", "surface": "bare cubic TaN(100), distorted", "series": ["Adsorption of water and the alcohols, ROH, on bare cubic TaN(100), distorted, changing the group R"], "definition": "The energy of the slab with one adsorbate, less those of the relaxed clean slab and the free adsorbate, so that a negative one means binding. It has no zero-point, thermal or spin–orbit term.", "method": "Plane-wave PAW DFT, with a dipole correction and Gaussian smearing of 0.2 eV, extrapolated to none. r²SCAN+rVV10 relaxed the slabs at a cutoff of 570 eV with a Γ-centred 3×3 mesh. rev-vdW-DF2 and vdW-DF2 each relaxed the lowest structure and its references again, with no search of its own (so a looser form may be lower in it) and with the slab scaled to its own lattice, at 510 eV (570 for vdW-DF2). The free adsorbate is in a box, at Γ with 0.01 eV of smearing, relaxed from a conformer that the learned potential OrbMol chose. The DFT code's cutoffs are the middle of a smooth edge, and its single points have its search for lower electronic states. The slab's runs have no spin.", "slab": "The slab was cut from the bulk crystal, with 3 atomic layers. The lowest is held at the bulk's places. The best arrangements from annealing with the learned potential PET-MAD-S were at most 0.01 eV lower in DFT. Its cell has 48 Ta and 48 N, and one adsorbate on one side, which is 0.65 per nm².", "search": "The learned potential PET-MAD with D3 and another learned potential proposed poses from 240 starts and 48 further moves. DFT took a few steps in 10 trials, and went on to relax 4. The search was for the whole molecule, and didn't look for its reactions, whose products may lie much lower. Starts were put in contact, so a barrier may lie between the gas and a structure here.", "known_errors": "Against 5 measured energies of small molecules on RuO₂, IrO₂ and TiN, r²SCAN+rVV10 failed our check. It missed them by 0.47 eV on average (41% of their mean), mostly binding too strongly. The other methods' errors in the energies were 31% in rev-vdW-DF2, 17% in vdW-DF2 and 36% in RPBE. Against the RPA on its own structures, on Cu, Ru, Mo and TiN, r²SCAN+rVV10 bound molecules more strongly by 0.42 eV on average (44%, in 38 cases), and atoms and radicals by 0.45 eV (12%, in 17). rev-vdW-DF2 did so by 21% and 13%. In 70 random cases, two searches that were at least as thorough as this one differed by over 0.05 eV in five (by up to 1.2 eV, or about 50%), and in a sixth only one of them found a minimum with the molecule whole. So a lower structure is missed in a few per cent or more. In 25 cases, 1.3 to 2 times the area moved the energy by 0.02 eV on average (1%), and 0.19 at most. On ten metallic faces two more held layers moved CO's and O's energies by 0.06 eV on average (2%), and by 0.13 at most. ", "notes": ["Real cubic TaN has vacancies. This perfect, thin slab distorts, which lifts one top N in four and lowers the energy by about 0.17 eV for each top Ta. That pattern is this cell's, not a measured one, and an adsorbate can change it.", "The energies here count from a higher, metastable form."], "adsorption_energy_eV": {"r²SCAN+rVV10": -1.36, "rev-vdW-DF2": -1.13, "vdW-DF2": -1.04}, "agreement": "The 3 functionals agree on the sign. They span 0.32 eV, or 24% of r²SCAN+rVV10's value.", "log10_of_the_desorption_rate_per_s": {"about": "Only an estimate, which takes the binding energy for the barrier. Its prefactor of 1e16 per second is assumed, and could be off by two or three powers of ten. Each 0.1 eV of error in the energy is about another, and r²SCAN+rVV10 mostly binds too strongly, so the true rate is probably higher, and may lie outside the range. A reaction may come first.", "150 °C": {"r²SCAN+rVV10": 0, "range_over_the_functionals": [0, 4]}, "300 °C": {"r²SCAN+rVV10": 4, "range_over_the_functionals": [4, 7]}}, "in_r²SCAN+rVV10": {"geometry": {"about": "A bond here is a distance within 0.4 Å of the sum of two covalent radii, or 0.3 Å with H.", "binding": "Its O is bonded to 1 Ta of the surface.", "bonds_to_the_surface": {"adsorbate O (which had bonds to 1 C and 1 H) to surface Ta (which had 5 N among its neighbours)": {"ang": [2.22], "bond_index_ICOBI": [0.35]}}, "height_of_its_lowest_O_over_the_outermost_N_ang": 1.56, "its_most_changed_bonds_free_and_adsorbed_ang": {"C–O": [[1.438, 1.468]], "O–H": [[0.962, 0.976]]}, "angles_free_and_adsorbed_deg": {"at its bonded O": [[107.7], [112.7]]}, "largest_move_in_the_slab_but_for_H_ang": {"N": 0.09}, "shortest_distance_to_its_periodic_images_ang": 8.72}, "parts_of_the_energy_eV": {"straining_the_slab": 0.1, "straining_the_adsorbate": 0.11, "joining_the_two_in_those_shapes": -1.57}, "rVV10's_term_within_the_whole_eV": -0.44, "bader_charges_e": {"net_on_the_adsorbate's_atoms": -0.02, "at_its_closest_bonds_before_and_after": {"adsorbate O (which had bonds to 1 C and 1 H)": [-1.11, -1.19], "surface Ta (which had 5 N among its neighbours)": [1.81, 1.9]}}, "dipole_of_the_free_adsorbate_debye": 1.57, "work_function_clean_and_covered_eV": [3.35, 2.66], "d_band_centre_of_the_clean_site_from_the_fermi_level_eV": {"Ta": 0.54}, "other_relaxed_structures": [{"binding": "Its O is bonded to 1 Ta of the surface. It donates 1 hydrogen bond.", "closest_bonds": ["adsorbate O (which had bonds to 1 C and 1 H) to surface Ta (which had 5 N among its neighbours), 2.25 Å"], "energy_from_the_same_zero_eV": -1.32}], "structure": {"about": "In Å, from the slab's nearest atom, with z along the outward normal.", "cell_ang": [[12.409, 0.0, 0.0], [0.0, 12.409, 0.0], [0.0, 0.0, 26.0]], "adsorbate": ["C -3.53 -2.01 2.79", "C -2.02 -2.19 2.71", "C -1.64 -3.66 2.56", "C -1.33 -1.56 3.91", "O -1.57 -1.46 1.53", "H -3.93 -2.50 3.67", "H -4.01 -2.47 1.91", "H -3.79 -0.95 2.82", "H -2.20 -4.10 1.73", "H -0.58 -3.77 2.38", "H -1.91 -4.21 3.46", "H -0.24 -1.68 3.83", "H -1.57 -0.50 3.97", "H -1.65 -2.04 4.83", "H -0.82 -0.87 1.72"], "nearest_atoms_of_the_slab": ["N 0.00 0.00 0.00", "Ta -1.49 -1.53 -0.69", "Ta -1.44 -4.78 -0.76", "N -3.11 -3.14 -0.62", "Ta -4.81 -1.65 -0.77", "N 0.04 -3.15 -0.46", "N -6.20 -3.13 -0.06", "N -3.17 -0.01 -0.63", "N -3.16 -6.23 -0.61", "Ta 1.39 -1.45 -0.72", "Ta -1.44 1.42 -0.75", "N -0.04 -6.24 -0.04", "Ta -4.80 -4.60 -0.76", "Ta 1.41 -4.81 -0.74"]}}, "as_the_other_functionals_relaxed_it": {"rev-vdW-DF2": {"lattice_longer_by_percent": 0.4, "bond_from_its_O_to_Ta_ang": 2.23}, "vdW-DF2": {"lattice_longer_by_percent": 2.9, "bond_from_its_O_to_Ta_ang": 2.32, "note": "Relaxed again without the adsorbate, its slab ended 0.05 eV below its first form in this functional, and its energies count from that lower one."}}, "orbital_levels_from_the_vacuum_eV": {"about": "An empty level within 1.2 eV of the vacuum is left out.", "r²SCAN+rVV10": {"free_adsorbate": {"highest_filled": -6.47}}}, "runs_below": "They are those on the slab with its adsorbate, and any that ran out of memory. The references' had like inputs, and are left out with their warnings. The first steps were stopped after six on purpose, which the DFT code can call a failure.", "run_times": ["run in the DFT code that needed more memory, 15 runs: 123 to 743 s each on 8 vCPUs (AMD EPYC, Intel Xeon).", "relaxations with a learned potential, and not DFT (111 atoms): 24 s on one shared H100.", "search for poses with the learned potential PET-MAD-S 1.6.0 and D3 (111 atoms): 1,374 s on 16 vCPUs (AMD EPYC).", "r²SCAN+rVV10 first steps from several poses in the DFT code, 3 runs (111 atoms): 2,069 to 7,188 s each on 16 vCPUs (AMD EPYC, Intel Xeon).", "r²SCAN+rVV10 relaxation, 4 runs (111 atoms): 1,402 to 3,448 s each on 16 vCPUs (AMD EPYC, Intel Xeon).", "r²SCAN+rVV10 single point, 3 runs (111 atoms): 614 to 1,076 s each on 16 vCPUs (AMD EPYC, Intel Xeon).", "rev-vdW-DF2 relaxation (111 atoms): 3,320 s on 16 vCPUs (Intel Xeon).", "rev-vdW-DF2 single point (111 atoms): 150 s on 16 vCPUs (AMD EPYC).", "vdW-DF2 relaxation, 2 runs (111 atoms): 231 to 6,180 s each on 16 vCPUs (AMD EPYC, Intel Xeon).", "vdW-DF2 single point (111 atoms): 527 s on 16 vCPUs (Intel Xeon)."]}